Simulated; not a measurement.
{"formula": "V2CoRh", "space_group": "P4/mmm", "property": "orbital make-up of the electronic states", "method": {"name": "r²SCAN, with Löwdin's projections of the states", "program": "our DFT code", "known_error": "In our tests on 61 crystals, our DFT code and VASP agreed within 0.05 eV on a centre and 1 point on a share nine times in ten, but another choice of orbitals often changes a share by 10 to 60% of itself, and typically moves a centre by 0.1 eV, or by 0.3 for an early metal's d and 0.7 for a metal's p."}, "notes": ["Our DFT code projects the states on free atoms' orbitals, made orthogonal by Löwdin's method, and our own script averages over energy, so counts and shares are approximate.", "A shell's centre is the mean energy of the middle 80% of its filled states, over all its element's atoms, and its marks are the means around their 10% and 90% points. Its count includes its share of the bonds, so a formally empty shell has one too.", "Energies are from the Fermi level, and states are counted down to −12 eV, or −17 for V 3d. A shell may have gaps between its marks, so its centre is a mean and needn't be a level. Weight in a distant band can pull a mark far out, and the centre too.", "Densities of states are of both spins, and are converged to about 5%, except beside narrow peaks and in dips. Those at the Fermi level are averaged over about 0.1 eV, so beside a steep edge they take in its tail.", "The rest of the states lies in shells that aren't named, such as most elements' outer s, or in no orbital, as between the atoms. Most metals' empty p shells aren't projected on, so their neighbours' counts and shares take in part of that weight.", "The remaining notes are on the crystal's structure and ground state.", "r²SCAN puts the magnetic metals Cr, Fe and Co too low in energy beside many of their compounds, so one that has been made can seem unstable, most of all where that element is among its competing phases.", "r²SCAN can give a metal moments that are too large, or that the real one lacks, and can choose the wrong order."], "values": {"filled_shells": {"V 3d": {"electrons_per_atom": 3.9, "centre_eV": -1.95, "lower_mark_eV": -4.5, "upper_mark_eV": -0.3}, "Co 3d": {"electrons_per_atom": 7.8, "centre_eV": -2.11, "lower_mark_eV": -4.0, "upper_mark_eV": -0.7}, "Rh 4d": {"electrons_per_atom": 8.3, "centre_eV": -3.52, "lower_mark_eV": -4.9, "upper_mark_eV": -1.3}}, "states_at_the_fermi_level_per_eV_per_atom": 1.01, "mean_states_per_eV_per_atom_in_ranges_from_the_fermi_level": {"−1.5 to 0 eV": 1.31, "−0.3 to 0 eV": 1.16, "0 to 0.3 eV": 0.92, "0 to 1.5 eV": 1.11}, "shares_at_the_fermi_level_percent": {"V 3d": 66, "Co 3d": 14, "Rh 4d": 10, "the rest": 10}, "states_at_the_fermi_level_per_eV_per_atom_of_its_element": {"V 3d": 1.34, "Co 3d": 0.57, "Rh 4d": 0.4}}, "structure": {"cell": {"a": 3.774, "c": 3.535}, "sites": [["V", "2e", 0, 0.5, 0.5], ["Co", "1a", 0, 0, 0], ["Rh", "1c", 0.5, 0.5, 0]], "relaxed_in": "r²SCAN", "starting_structure": "a calculated one from the Alexandria database"}, "ground_state": {"method": "r²SCAN", "program": "our DFT code", "energy_above_hull_meV_per_atom": 87, "magnetic_order": "antiferromagnetic"}, "notes_on_the_results": {"notes": ["Within 1.5 eV of the Fermi level the density of states, per eV and atom and averaged over about 0.1 eV, is highest (1.78) at +1.15 eV. Within 1.5 eV of the Fermi level it is lowest (0.66) at +0.50 eV."]}, "run_times": {"this_property": ["Our DFT code, r²SCAN single point with density of states (8 atoms, 500 k-points, 2,890-point k-mesh for the density of states, spin-polarised): 23 s on 16 vCPUs (AMD EPYC)."]}}